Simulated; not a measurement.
{"material": "amorphous SiO₂/largely crystalline HfO₂ with an oxide layer of 75% Ba and 25% Mg", "family": "dipole layers between amorphous silica and largely crystalline hafnia", "design": {"dopant": "Ba", "codopant": "Mg", "share": 25}, "added_cations_1e14_per_cm2": {"Ba": 5.44, "Mg": 1.81}, "method": "Learned potentials made this structure. NEP89 quenched the two films, and PET-MAD relaxed them, and then, with every mass set to 25 u, melted the middle of the stack at 5000 K, held it at 3200 K for 4.5 ps, cooled it to 1400 K in 9 ps and then to 100 K, and relaxed it. r²SCAN at 500 eV (PAW, Γ point, dipole correction) then relaxed it for up to 12 steps, towards 0.12 eV/Å. Atoms tagged 0 stayed where the potentials put them, and those tagged 2 moved as one body. The undoped stacks' and crystalline oxides' values were calculated beforehand in the DFT code, with the same PAW files. A threshold shift is the vacuum step of a blank, which is the same stack with a layer of HfO₂, less this stack's.", "check_against_measurements": "This method missed its check: for six elements, differences between mean shifts were 0.32 V off, where 0.25 was allowed and predicting no change gives 0.44. That supports a large change's direction, and not its size. The other quantities are unchecked. No measured shift was compared for Ba.", "limits": "There is no silicon channel, gate metal or fixed charge, and the layer was put at the interface by hand. The potentials have no explicit long-range electrostatics. PET-MAD's energies favour large dipoles more than r²SCAN's do, so it probably exaggerates differences between layers. The slab's free faces can set its gap. The melt's height is fixed by an assumed volume for each oxide, which the added thickness mostly repeats.", "note": "This is one small glass. Its step scatters from glass to glass by 0.6 to 1.2 V, depending on the layer, so only the mean of many is a prediction. A state's shares are as the DFT code divides it among the atoms, and another division would give other shares.", "zero_of_the_shifts": "The blank only adds HfO₂ to HfO₂, which should shift nothing, yet its vacuum step lies 0.26 ± 0.05 V from that of the stack with no layer, for an unknown cause. So the zero of these shifts is unsure by about that much, and those from the blank were mostly more negative than the measured ones.", "threshold_shift_of_all_cells_V": {"mean": -1.314, "standard_error": 0.082, "cells": 126, "mean_from_the_stack_with_no_layer": -1.048}, "r2SCAN": {"vacuum_step_hafnia_less_silica_eV": -1.978, "slab_gap_eV": 3.45, "highest_filled_state_shares": {"Si": 0.0, "O": 0.94, "Hf": 0.03, "Ba": 0.02, "Mg": 0.0}, "lowest_empty_state_shares": {"Si": 0.0, "O": 0.42, "Hf": 0.56, "Ba": 0.01, "Mg": 0.0}, "threshold_shift_V": 0.003, "largest_force_left_eV_per_angstrom": 0.096, "dopants": {"Ba": {"effective_coordination_number": 6.04, "oxygen_bond_angstrom": 2.719, "share_of_its_oxygens_on_Si": 0.56, "share_of_its_oxygens_on_Hf": 0.58}, "Mg": {"effective_coordination_number": 4.14, "oxygen_bond_angstrom": 1.977, "share_of_its_oxygens_on_Si": 0.75, "share_of_its_oxygens_on_Hf": 0.25}}, "Si_O_Si_bridges": 42, "oxygens_on_one_Si": 13, "O_O_bonds": 0}, "structure_from_the_learned_potentials": {"cell_angstrom": [10.5, 10.5, 29.0], "elements": "Si Si O O O Si O Si Si O O Si O O Si O O O O O O Si O O Si Si Si Si O O O Si O O O O Si O Si O O O O O Si O O O Si O O Si O Si O O Si O O O Si O Si O O O O O Si O Si O O O O Hf O Hf O Hf O O Hf O Hf Hf O O Hf O O O Hf O Hf O Hf O O O Hf O Hf O Hf Hf O Hf O O O O O O O O O O O O Hf O O O O Hf Hf O O Hf O O O Hf Hf Hf O Hf O O Hf O O O Ba O Ba Ba Ba Mg O O O O Ba Ba O Mg O O", "tags": "0110110001000111101101101011110110011101111111001001001110100000110001002121111122221222211212122111112211122121112121212212121212222122211122111111111111111111", "positions_angstrom": [[5.265, 9.789, 6.132], [7.429, 5.884, 9.143], [8.75, 5.831, 13.593], [4.364, 3.748, 6.537], [8.681, 5.491, 10.166], [9.809, 6.689, 12.776], [2.082, 4.79, 7.188], [4.171, 7.804, 8.146], [0.012, 1.104, 6.859], [2.466, 0.142, 12.622], [4.382, 6.175, 7.865], [0.307, 8.926, 5.868], [2.952, 1.602, 7.342], [10.463, 0.484, 13.857], [8.923, 9.068, 11.017], [8.618, 1.602, 12.178], [4.608, 4.43, 12.872], [5.263, 8.869, 7.51], [0.066, 5.745, 11.642], [10.13, 10.051, 11.52], [6.665, 4.502, 8.658], [2.351, 7.092, 10.53], [1.81, 2.94, 9.058], [0.81, 10.486, 5.971], [10.113, 0.994, 12.386], [8.231, 9.89, 6.104], [1.949, 5.048, 15.492], [3.43, 5.538, 12.956], [1.157, 6.459, 9.573], [0.79, 1.896, 11.685], [0.596, 0.721, 8.357], [6.167, 2.816, 15.309], [7.753, 2.912, 15.144], [3.448, 6.298, 5.496], [4.139, 8.991, 5.206], [4.177, 6.846, 13.616], [2.327, 1.324, 11.555], [7.491, 2.06, 9.848], [2.056, 1.378, 8.675], [2.19, 3.541, 16.104], [7.59, 10.025, 10.948], [1.971, 8.271, 11.491], [6.462, 6.869, 9.917], [5.381, 2.455, 13.914], [10.341, 5.513, 10.001], [3.472, 2.392, 11.938], [1.498, 8.148, 5.076], [10.365, 4.466, 8.664], [7.378, 1.154, 11.202], [6.758, 9.815, 5.446], [2.825, 8.132, 7.287], [6.316, 3.149, 9.481], [8.307, 6.558, 7.957], [2.994, 7.885, 5.679], [3.64, 7.826, 9.681], [2.664, 0.733, 10.035], [5.005, 2.851, 12.3], [8.932, 0.849, 6.496], [8.772, 7.842, 12.052], [9.318, 9.075, 5.178], [3.603, 5.219, 6.757], [0.397, 2.699, 6.749], [4.455, 2.186, 7.144], [5.073, 0.924, 6.307], [5.752, 3.61, 10.955], [9.361, 8.383, 9.642], [5.297, 2.321, 8.543], [10.45, 8.149, 7.286], [1.056, 3.74, 7.857], [3.038, 5.882, 11.404], [9.045, 8.014, 8.115], [8.076, 9.159, 7.537], [2.166, 5.587, 23.864], [2.195, 4.996, 13.856], [9.161, 5.587, 23.86], [9.329, 8.547, 18.323], [7.452, 4.299, 18.272], [3.756, 1.034, 19.806], [4.299, 9.408, 14.45], [7.384, 0.37, 19.825], [9.155, 2.777, 23.92], [2.16, 0.336, 23.87], [0.412, 1.628, 23.498], [0.416, 0.375, 21.914], [8.987, 3.066, 18.861], [9.168, 9.466, 22.4], [9.166, 0.338, 23.872], [0.412, 3.101, 22.112], [3.914, 6.876, 23.496], [2.131, 0.899, 17.519], [6.022, 6.98, 19.185], [5.663, 8.026, 23.923], [7.212, 5.611, 19.845], [5.659, 0.336, 23.856], [4.015, 7.813, 15.514], [7.421, 0.369, 21.914], [2.164, 4.214, 22.393], [7.643, 1.728, 18.21], [9.191, 1.681, 20.23], [2.155, 9.908, 20.146], [5.86, 2.824, 18.02], [5.847, 9.568, 20.282], [9.159, 4.212, 22.394], [7.399, 5.623, 21.914], [2.213, 9.31, 17.977], [1.845, 2.805, 17.917], [3.871, 2.835, 18.519], [5.656, 4.216, 22.397], [2.166, 2.779, 23.921], [10.351, 2.526, 17.631], [2.164, 8.029, 23.922], [7.517, 9.548, 18.206], [3.675, 7.918, 17.95], [5.709, 1.626, 19.808], [7.418, 8.347, 22.111], [4.167, 10.277, 18.325], [5.659, 5.584, 23.875], [0.129, 10.078, 18.146], [3.901, 0.367, 21.909], [8.921, 6.688, 19.069], [5.664, 9.458, 22.393], [5.656, 2.777, 23.921], [1.288, 4.642, 19.07], [3.914, 8.343, 22.103], [9.19, 9.616, 20.294], [3.908, 1.627, 23.49], [0.197, 6.043, 19.816], [3.91, 3.091, 22.095], [9.176, 4.535, 20.302], [7.413, 6.876, 23.498], [0.416, 8.347, 22.101], [0.418, 5.624, 21.909], [7.406, 3.097, 22.102], [0.402, 0.585, 19.879], [0.416, 6.88, 23.492], [2.165, 9.465, 22.395], [3.918, 5.62, 21.912], [5.559, 8.693, 18.27], [5.726, 1.606, 16.37], [5.676, 4.059, 16.288], [7.409, 1.63, 23.492], [9.168, 8.026, 23.924], [5.792, 7.931, 16.42], [5.888, 1.313, 11.828], [3.186, 1.034, 15.038], [0.88, 7.655, 18.884], [6.629, 5.955, 12.218], [4.538, 9.239, 11.954], [8.813, 0.694, 15.886], [1.062, 9.244, 12.837], [0.493, 5.618, 15.886], [3.097, 6.015, 16.097], [5.733, 4.376, 20.261], [0.31, 7.618, 13.646], [3.784, 5.624, 18.8], [8.227, 5.582, 15.972], [2.069, 8.753, 16.038], [0.519, 7.558, 15.58], [9.38, 8.149, 16.443], [1.86, 2.015, 19.959]]}, "structure_after_r2SCAN": {"cell_angstrom": [10.5, 10.5, 29.0], "elements": "Si Si O O O Si O Si Si O O Si O O Si O O O O O O Si O O Si Si Si Si O O O Si O O O O Si O Si O O O O O Si O O O Si O O Si O Si O O Si O O O Si O Si O O O O O Si O Si O O O O Hf O Hf O Hf O O Hf O Hf Hf O O Hf O O O Hf O Hf O Hf O O O Hf O Hf O Hf Hf O Hf O O O O O O O O O O O O Hf O O O O Hf Hf O O Hf O O O Hf Hf Hf O Hf O O Hf O O O Ba O Ba Ba Ba Mg O O O O Ba Ba O Mg O O", "tags": "0110110001000111101101101011110110011101111111001001001110100000110001002121111122221222211212122111112211122121112121212212121212222122211122111111111111111111", "positions_angstrom": [[5.265, 9.789, 6.132], [7.435, 5.884, 9.147], [8.826, 5.743, 13.569], [4.364, 3.748, 6.537], [8.695, 5.489, 10.164], [9.875, 6.618, 12.759], [2.082, 4.79, 7.188], [4.171, 7.804, 8.146], [0.012, 1.104, 6.859], [2.608, 0.006, 12.584], [4.382, 6.175, 7.865], [0.307, 8.926, 5.868], [2.952, 1.602, 7.342], [10.532, 0.334, 13.812], [9.007, 9.021, 11.012], [8.751, 1.563, 12.111], [4.725, 4.32, 12.848], [5.263, 8.869, 7.51], [0.109, 5.677, 11.619], [10.241, 9.991, 11.462], [6.665, 4.502, 8.658], [2.403, 6.991, 10.515], [1.804, 2.936, 9.06], [0.81, 10.486, 5.971], [10.224, 0.915, 12.356], [8.231, 9.89, 6.104], [2.157, 4.741, 15.37], [3.494, 5.366, 12.83], [1.172, 6.446, 9.56], [0.928, 1.817, 11.72], [0.596, 0.721, 8.357], [6.32, 2.631, 15.333], [7.898, 2.746, 15.124], [3.448, 6.298, 5.496], [4.139, 8.991, 5.206], [4.215, 6.704, 13.455], [2.45, 1.223, 11.557], [7.544, 2.018, 9.794], [2.056, 1.378, 8.675], [2.469, 3.276, 16.07], [7.685, 9.988, 10.928], [2.087, 8.115, 11.556], [6.484, 6.87, 9.944], [5.489, 2.373, 13.947], [10.356, 5.5, 9.986], [3.612, 2.266, 11.945], [1.498, 8.148, 5.076], [10.365, 4.466, 8.664], [7.493, 1.121, 11.158], [6.758, 9.815, 5.446], [2.825, 8.132, 7.287], [6.36, 3.121, 9.455], [8.307, 6.558, 7.957], [2.994, 7.885, 5.679], [3.654, 7.796, 9.676], [2.709, 0.706, 10.002], [5.136, 2.751, 12.303], [8.932, 0.849, 6.496], [8.857, 7.813, 12.071], [9.318, 9.075, 5.178], [3.603, 5.219, 6.757], [0.397, 2.699, 6.749], [4.455, 2.186, 7.144], [5.073, 0.924, 6.307], [5.847, 3.536, 10.95], [9.4, 8.325, 9.639], [5.297, 2.321, 8.543], [10.45, 8.149, 7.286], [1.056, 3.74, 7.857], [3.086, 5.703, 11.284], [9.045, 8.014, 8.115], [8.076, 9.159, 7.537], [2.504, 5.104, 23.755], [2.29, 4.737, 13.724], [9.499, 5.104, 23.752], [9.659, 8.118, 18.242], [7.822, 3.868, 18.171], [4.055, 0.596, 19.707], [4.676, 9.188, 14.354], [7.692, -0.104, 19.73], [9.492, 2.295, 23.811], [2.498, -0.146, 23.761], [0.75, 1.146, 23.389], [0.754, -0.108, 21.806], [9.314, 2.608, 18.776], [9.506, 8.983, 22.292], [9.504, -0.145, 23.763], [0.75, 2.618, 22.003], [4.251, 6.394, 23.388], [2.488, 0.502, 17.461], [6.362, 6.498, 18.983], [6.001, 7.544, 23.815], [7.549, 5.17, 19.728], [5.997, -0.147, 23.748], [4.256, 7.574, 15.361], [7.759, -0.113, 21.805], [2.502, 3.731, 22.284], [7.936, 1.291, 18.151], [9.502, 1.225, 20.15], [2.479, 9.474, 20.037], [6.19, 2.435, 18.078], [6.196, 9.058, 20.179], [9.497, 3.729, 22.286], [7.737, 5.14, 21.806], [2.531, 8.924, 17.884], [2.16, 2.401, 17.851], [4.175, 2.368, 18.498], [5.994, 3.734, 22.288], [2.504, 2.296, 23.812], [10.684, 2.058, 17.579], [2.501, 7.546, 23.814], [7.826, 9.112, 18.095], [3.975, 7.526, 17.776], [6.024, 1.144, 19.771], [7.756, 7.864, 22.003], [4.516, 9.843, 18.249], [5.996, 5.102, 23.766], [0.465, 9.643, 18.06], [4.239, -0.115, 21.8], [9.269, 6.229, 18.947], [6.002, 8.975, 22.284], [5.994, 2.294, 23.812], [1.677, 4.237, 18.961], [4.252, 7.86, 21.995], [9.507, 9.147, 20.192], [4.246, 1.144, 23.382], [0.562, 5.61, 19.71], [4.248, 2.608, 21.987], [9.532, 4.081, 20.197], [7.75, 6.393, 23.39], [0.754, 7.864, 21.993], [0.756, 5.141, 21.801], [7.744, 2.614, 21.993], [0.713, 0.15, 19.79], [0.754, 6.398, 23.384], [2.503, 8.982, 22.286], [4.256, 5.137, 21.804], [5.876, 8.241, 18.14], [5.987, 1.331, 16.32], [5.809, 3.784, 16.415], [7.747, 1.148, 23.384], [9.506, 7.544, 23.815], [6.074, 7.535, 16.257], [6.034, 1.26, 11.851], [3.488, 0.755, 14.975], [1.203, 7.231, 18.782], [6.71, 5.881, 12.242], [4.69, 9.103, 11.821], [8.791, 0.295, 15.743], [1.16, 9.144, 12.835], [0.719, 5.316, 15.811], [3.326, 5.744, 15.873], [6.094, 3.882, 20.088], [0.403, 7.508, 13.625], [4.171, 5.137, 18.281], [8.434, 5.319, 15.938], [2.359, 8.465, 15.902], [0.783, 7.258, 15.491], [9.645, 7.797, 16.365], [2.133, 1.59, 19.876]]}, "run_times": ["melt and quench of 2 cells with the learned potential PET-MAD, 64 runs (160 atoms): 1,938 to 5,224 s each on 4 vCPUs (AMD EPYC, Intel Xeon).", "r²SCAN relaxation, 127 runs (160 atoms): 118 to 1,087 s each on 16 vCPUs (AMD EPYC, Intel Xeon).", "HSE06 single point, 4 runs (160 atoms): 480 to 941 s each on 16 vCPUs (AMD EPYC, Intel Xeon)."]}